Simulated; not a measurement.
{"formula": "BaSrRuO4", "space_group": "I4mm", "property": "electric field gradients and quadrupole couplings", "method": {"name": "r²SCAN", "program": "dft", "known_error": "In our tests on 74 crystals, none a known magnet or with a U, 83 quadrupole couplings lay typically 10% from the measured ones, but small ones can be far off, and in four salts with nearly degenerate d orbitals Fe's Mössbauer splittings were mostly 1.6 to 3 times too large."}, "notes": ["The gradients are for atoms at rest. Vzz is the tensor's principal value of largest size. A coupling is the size of eQVzz/h, for the isotope's tabulated quadrupole moment Q (Stone, IAEA, INDC(NDS)-0833, 2021). A site's number counts its element's sites in the structure's order.", "The gradients are those of the magnetic state, whose order, uneven filling of the orbitals or slight distortion can give a site a gradient or an asymmetry that the structure's symmetry forbids. Where it makes a site's atoms differ, the largest is given. An NQR line leaves out the hyperfine field of that order, which would split it.", "The remaining notes are on the crystal's structure and ground state.", "Without a U, r²SCAN can turn an insulating oxide or halide with moments into a metal.", "r²SCAN can give a metal moments that are too large, or that the real one lacks, and can choose the wrong order."], "caution": "Some of these results are doubtful; see the notes after them.", "structure": {"cell": {"a": 3.945, "c": 13.063}, "sites": [["Ba", "2a", 0, 0, 0], ["Sr", "2a", 0, 0, 0.291], ["Ru", "2a", 0, 0, 0.649], ["O", "2a", 0, 0, 0.4887], ["O", "2a", 0, 0, 0.8041], ["O", "4b", 0, 0.5, 0.1534]], "relaxed_in": "r²SCAN", "starting_structure": "a calculated one, made by putting other elements into a structure from the Materials Project or the Crystallography Open Database and relaxing it with the learned potential PET-OMat"}, "values": {"sites": {"Ba": {"Vzz_1e21_V_per_m2": -2.24, "asymmetry": 0.0, "isotope": "137Ba", "quadrupole_coupling_size_MHz": 12.8, "highest_NQR_line_MHz": 6.38}, "Sr": {"Vzz_1e21_V_per_m2": -1.69, "asymmetry": 0.0, "isotope": "87Sr", "quadrupole_coupling_size_MHz": 12.5, "highest_NQR_line_MHz": 2.08}, "Ru": {"Vzz_1e21_V_per_m2": -4.18, "asymmetry": 0.0, "isotope": "101Ru", "quadrupole_coupling_size_MHz": 46.5, "highest_NQR_line_MHz": 13.9}, "O1": {"Vzz_1e21_V_per_m2": 7.35, "asymmetry": 0.0, "Vzz_axis": "along c (towards a neighbouring Ru)", "isotope": "17O", "quadrupole_coupling_size_MHz": 4.55, "highest_NQR_line_MHz": 1.37}, "O2": {"Vzz_1e21_V_per_m2": 6.58, "asymmetry": 0.0, "Vzz_axis": "along c (towards a neighbouring Ru)", "isotope": "17O", "quadrupole_coupling_size_MHz": 4.07, "highest_NQR_line_MHz": 1.22}, "O3": {"Vzz_1e21_V_per_m2": 9.93, "asymmetry": 0.05, "Vzz_axis": "at right angles to c (towards a neighbouring Ru)", "isotope": "17O", "quadrupole_coupling_size_MHz": 6.15, "highest_NQR_line_MHz": 1.84}}}, "ground_state": {"method": "r²SCAN", "program": "dft", "energy_above_hull_meV_per_atom": 19, "magnetic_order": "ferromagnetic", "kind_of_order_is_decided_in_this_method": false}, "notes_on_the_results": {"notes": ["By Löwdin's projections, O1's p orbital along the axis of Vzz holds 1.55 electrons, and the two across it 1.71 each on average; O2's p orbital along the axis of Vzz holds 1.52 electrons, and the two across it 1.72 each on average; O3's p orbital along the axis of Vzz holds 1.49 electrons, and the two across it 1.71 each on average. These counts move charge from anions to cations, so they compare only between sites with like neighbours, and to about 0.03 electron. In our tests such counts followed large changes of a gradient, but not always those of about 10%.", "At Ba, Sr and Ru, a coarser mesh of k-points may change the gradient by up to a quarter, or by 0.04 × 10²¹ V/m² where it is small.", "The remaining notes are on the crystal's structure and ground state.", "The magnetic order is undecided, since the lowest states are too close to rank with confidence.", "The Ru ions lie on a symmetry axis and, by a rough count from the net moment, may have their d level partly filled, and no run started from a Jahn–Teller distortion that alternates from ion to ion. So r²SCAN could have missed a gap that needs such a distortion, or an order of the orbitals or charges.", "The ground state leaves out spin–orbit coupling, which is strong on Ru, and can change or remove the moments, and with them the order and any gap."]}, "run_times": {"this_property": ["r²SCAN single point with electric field gradients, 2 runs (7 atoms, spin-polarised): 38 s (1,944 k-points) and 52 s (3,969 k-points) on 16 vCPUs (AMD EPYC).", "r²SCAN single point (7 atoms, 1,600 k-points, spin-polarised): 49 s on 16 vCPUs (Intel Xeon).", "Together these used 37 vCPU-minutes."]}}